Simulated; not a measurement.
{"series": "A molecule breaks one of a surface atom's bonds (the etchant: H₂O; the surface: amorphous SiO₂ with 4.1 OH per nm²; the site: 3; the bond: to *O (a back bond); the atom's end groups: (OH)₃; the atom's bonds to the solid: 1; the earlier steps: 2 × H₂O)", "what_changes": "the proton's relay", "about": "These values are gathered from the members' own records, and the series may have further members that aren't given here. A pair of members is compared in the methods that have both. The methods disagree on it if two put it in opposite orders, each by more than any stated margin, and it's otherwise too close to tell if one is within that margin. Signs are counted likewise. A percentage is null where the mean size is within the margin. Agreement between methods doesn't show that they're right.", "quantities": [{"quantity": "the barrier from the lowest earlier minimum on the surface to the saddle, in eV", "methods_and_checks": ["Plane-wave PAW DFT on slabs in VASP 6.6.1, with no zero-point terms. A learned potential proposed the structures, r²SCAN+rVV10 converged them, and any other method is a single point on those. Where 17 saddles from the same search were set against experiments, mostly for small molecules on silicon and metals, r²SCAN+rVV10's energy from the gas was off by 0.38 eV on average (70% of their mean size), and too low in 16. Against seven measured activation energies of eliminations from silanes, halodisilanes and germanes in the gas, r²SCAN+rVV10 with zero-point terms was off by 0.18 eV on average (8%), and missed our mark on the changes between like reactions (0.28 eV off, or about 100% of their mean size). On those molecules ωB97M-V (7%) and CCSD(T) (5%) met our marks. The highest step of one atom's removal didn't predict the measured activation energies of eight whole etches of Si and SiO₂, and missed our mark. Three of those, all by halogens or their atoms, had a stage for which no path to a stable product was found, and the other five were off by 0.8 eV on average (about 80%). These checks, and any counts of repeated searches, are from calculations in our DFT code, another code. The quickest 26 of 28 steps that were searched afresh in both codes had the same sort of outcome, though in one a search found only a part of the path. Their r²SCAN+rVV10 barriers and other energies differed by a mean 0.018 eV (under 2%), and by at most 0.05 eV but for two reaction energies (0.13 and 0.28 eV), whose searches probably found different products. The other 2 weren't compared. RPBE has no dispersion term, so can put a state that dispersion binds, as it does a large adsorbed molecule, far too high. The methods' agreement is therefore also counted without it. A value “on a cluster” is a hybrid's on the slab, corrected to the named method on a cluster that is cut from it, and so isn't independent of that hybrid's."], "members": [{"member": "H₂O", "note": "Its own record lists a doubt. Its saddle is very loose, or another motion's.", "r²SCAN+rVV10": 1.65, "CCSD(T) on a cluster": 1.83, "HSE06-D3(BJ)": 1.81, "rev-vdW-DF2": 1.7, "RPBE": 2.18, "ωB97M-V on a cluster": 1.75}, {"member": "a group of the surface", "note": "Its own record lists a doubt.", "r²SCAN+rVV10": 1.69, "CCSD(T) on a cluster": 1.9, "HSE06-D3(BJ)": 1.76, "rev-vdW-DF2": 1.56, "RPBE": 1.79, "ωB97M-V on a cluster": 1.84}, {"member": "none", "note": "Its own record lists a doubt.", "r²SCAN+rVV10": 1.61, "CCSD(T) on a cluster": 1.79, "HSE06-D3(BJ)": 1.68, "rev-vdW-DF2": 1.59, "RPBE": 1.86, "ωB97M-V on a cluster": 1.7}], "agreement": {"margin": 0.03, "all methods but CCSD(T) on a cluster and RPBE and ωB97M-V on a cluster": {"on_each_member's_sign": {"agree": 3, "disagree": 0}, "on_each_pair's_order": {"agree": 1, "disagree": 1, "too_close_to_tell": 1}}, "all methods": {"on_each_member's_sign": {"agree": 3, "disagree": 0}, "on_each_pair's_order": {"agree": 1, "disagree": 2}}, "HSE06-D3(BJ) against r²SCAN+rVV10": {"on_each_member's_sign": {"agree": 3, "disagree": 0}, "on_each_pair's_order": {"agree": 2, "disagree": 1}, "mean_difference": 0.1, "mean_absolute_difference_as_percent_of_the_mean_size": 6.1, "mean_absolute_difference_in_changes_between_members_as_percent_of_their_mean_size": 112.5}, "rev-vdW-DF2 against r²SCAN+rVV10": {"on_each_member's_sign": {"agree": 3, "disagree": 0}, "on_each_pair's_order": {"agree": 1, "disagree": 1, "too_close_to_tell": 1}, "mean_difference": -0.0333, "mean_absolute_difference_as_percent_of_the_mean_size": 4.0, "mean_absolute_difference_in_changes_between_members_as_percent_of_their_mean_size": 225.0}, "CCSD(T) on a cluster against r²SCAN+rVV10": {"on_each_member's_sign": {"agree": 3, "disagree": 0}, "on_each_pair's_order": {"agree": 3, "disagree": 0}, "mean_difference": 0.19, "mean_absolute_difference_as_percent_of_the_mean_size": 11.5, "mean_absolute_difference_in_changes_between_members_as_percent_of_their_mean_size": 37.5}, "RPBE against r²SCAN+rVV10": {"on_each_member's_sign": {"agree": 3, "disagree": 0}, "on_each_pair's_order": {"agree": 1, "disagree": 2}, "mean_difference": 0.293, "mean_absolute_difference_as_percent_of_the_mean_size": 17.8, "mean_absolute_difference_in_changes_between_members_as_percent_of_their_mean_size": 537.5}, "ωB97M-V on a cluster against r²SCAN+rVV10": {"on_each_member's_sign": {"agree": 3, "disagree": 0}, "on_each_pair's_order": {"agree": 3, "disagree": 0}, "mean_difference": 0.113, "mean_absolute_difference_as_percent_of_the_mean_size": 6.9, "mean_absolute_difference_in_changes_between_members_as_percent_of_their_mean_size": 75.0}}}, {"quantity": "the largest rise on the whole way from the reactants to the products, any desorption included, in eV", "methods_and_checks": ["Plane-wave PAW DFT on slabs in VASP 6.6.1, with no zero-point terms. A learned potential proposed the structures, r²SCAN+rVV10 converged them, and any other method is a single point on those. Where 17 saddles from the same search were set against experiments, mostly for small molecules on silicon and metals, r²SCAN+rVV10's energy from the gas was off by 0.38 eV on average (70% of their mean size), and too low in 16. Against seven measured activation energies of eliminations from silanes, halodisilanes and germanes in the gas, r²SCAN+rVV10 with zero-point terms was off by 0.18 eV on average (8%), and missed our mark on the changes between like reactions (0.28 eV off, or about 100% of their mean size). On those molecules ωB97M-V (7%) and CCSD(T) (5%) met our marks. The highest step of one atom's removal didn't predict the measured activation energies of eight whole etches of Si and SiO₂, and missed our mark. Three of those, all by halogens or their atoms, had a stage for which no path to a stable product was found, and the other five were off by 0.8 eV on average (about 80%). These checks, and any counts of repeated searches, are from calculations in our DFT code, another code. The quickest 26 of 28 steps that were searched afresh in both codes had the same sort of outcome, though in one a search found only a part of the path. Their r²SCAN+rVV10 barriers and other energies differed by a mean 0.018 eV (under 2%), and by at most 0.05 eV but for two reaction energies (0.13 and 0.28 eV), whose searches probably found different products. The other 2 weren't compared. RPBE has no dispersion term, so can put a state that dispersion binds, as it does a large adsorbed molecule, far too high. The methods' agreement is therefore also counted without it. A value “on a cluster” is a hybrid's on the slab, corrected to the named method on a cluster that is cut from it, and so isn't independent of that hybrid's."], "members": [{"member": "H₂O", "note": "Its own record lists a doubt. It includes the relay's own desorption.", "r²SCAN+rVV10": 2.27, "CCSD(T) on a cluster": 2.11, "HSE06-D3(BJ)": 2.19, "rev-vdW-DF2": 2.1, "RPBE": 2.18, "ωB97M-V on a cluster": 2.12}, {"member": "a group of the surface", "note": "Its own record lists a doubt.", "r²SCAN+rVV10": 1.69, "CCSD(T) on a cluster": 1.9, "HSE06-D3(BJ)": 1.76, "rev-vdW-DF2": 1.56, "RPBE": 1.79, "ωB97M-V on a cluster": 1.84}, {"member": "none", "note": "Its own record lists a doubt.", "r²SCAN+rVV10": 1.61, "CCSD(T) on a cluster": 1.79, "HSE06-D3(BJ)": 1.68, "rev-vdW-DF2": 1.59, "RPBE": 1.86, "ωB97M-V on a cluster": 1.7}], "agreement": {"margin": 0.03, "all methods but CCSD(T) on a cluster and RPBE and ωB97M-V on a cluster": {"on_each_member's_sign": {"agree": 3, "disagree": 0}, "on_each_pair's_order": {"agree": 2, "disagree": 0, "too_close_to_tell": 1}}, "all methods": {"on_each_member's_sign": {"agree": 3, "disagree": 0}, "on_each_pair's_order": {"agree": 2, "disagree": 1}}, "HSE06-D3(BJ) against r²SCAN+rVV10": {"on_each_member's_sign": {"agree": 3, "disagree": 0}, "on_each_pair's_order": {"agree": 3, "disagree": 0}, "mean_difference": 0.02, "mean_absolute_difference_as_percent_of_the_mean_size": 3.9, "mean_absolute_difference_in_changes_between_members_as_percent_of_their_mean_size": 22.7}, "rev-vdW-DF2 against r²SCAN+rVV10": {"on_each_member's_sign": {"agree": 3, "disagree": 0}, "on_each_pair's_order": {"agree": 2, "disagree": 0, "too_close_to_tell": 1}, "mean_difference": -0.107, "mean_absolute_difference_as_percent_of_the_mean_size": 5.7, "mean_absolute_difference_in_changes_between_members_as_percent_of_their_mean_size": 22.7}, "CCSD(T) on a cluster against r²SCAN+rVV10": {"on_each_member's_sign": {"agree": 3, "disagree": 0}, "on_each_pair's_order": {"agree": 3, "disagree": 0}, "mean_difference": 0.0767, "mean_absolute_difference_as_percent_of_the_mean_size": 9.9, "mean_absolute_difference_in_changes_between_members_as_percent_of_their_mean_size": 56.1}, "RPBE against r²SCAN+rVV10": {"on_each_member's_sign": {"agree": 3, "disagree": 0}, "on_each_pair's_order": {"agree": 2, "disagree": 1}, "mean_difference": 0.0867, "mean_absolute_difference_as_percent_of_the_mean_size": 7.9, "mean_absolute_difference_in_changes_between_members_as_percent_of_their_mean_size": 51.5}, "ωB97M-V on a cluster against r²SCAN+rVV10": {"on_each_member's_sign": {"agree": 3, "disagree": 0}, "on_each_pair's_order": {"agree": 3, "disagree": 0}, "mean_difference": 0.03, "mean_absolute_difference_as_percent_of_the_mean_size": 7.0, "mean_absolute_difference_in_changes_between_members_as_percent_of_their_mean_size": 45.5}}}, {"quantity": "the saddle's energy from the gas, in eV", "methods_and_checks": ["Plane-wave PAW DFT on slabs in VASP 6.6.1, with no zero-point terms. A learned potential proposed the structures, r²SCAN+rVV10 converged them, and any other method is a single point on those. Where 17 saddles from the same search were set against experiments, mostly for small molecules on silicon and metals, r²SCAN+rVV10's energy from the gas was off by 0.38 eV on average (70% of their mean size), and too low in 16. Against seven measured activation energies of eliminations from silanes, halodisilanes and germanes in the gas, r²SCAN+rVV10 with zero-point terms was off by 0.18 eV on average (8%), and missed our mark on the changes between like reactions (0.28 eV off, or about 100% of their mean size). On those molecules ωB97M-V (7%) and CCSD(T) (5%) met our marks. The highest step of one atom's removal didn't predict the measured activation energies of eight whole etches of Si and SiO₂, and missed our mark. Three of those, all by halogens or their atoms, had a stage for which no path to a stable product was found, and the other five were off by 0.8 eV on average (about 80%). These checks, and any counts of repeated searches, are from calculations in our DFT code, another code. The quickest 26 of 28 steps that were searched afresh in both codes had the same sort of outcome, though in one a search found only a part of the path. Their r²SCAN+rVV10 barriers and other energies differed by a mean 0.018 eV (under 2%), and by at most 0.05 eV but for two reaction energies (0.13 and 0.28 eV), whose searches probably found different products. The other 2 weren't compared. RPBE has no dispersion term, so can put a state that dispersion binds, as it does a large adsorbed molecule, far too high. The methods' agreement is therefore also counted without it. A value “on a cluster” is a hybrid's on the slab, corrected to the named method on a cluster that is cut from it, and so isn't independent of that hybrid's."], "members": [{"member": "H₂O", "note": "Its own record lists a doubt. Its saddle is very loose, or another motion's.", "r²SCAN+rVV10": 0.17, "CCSD(T) on a cluster": 0.55, "HSE06-D3(BJ)": 0.42, "rev-vdW-DF2": 0.3, "RPBE": 1.45, "ωB97M-V on a cluster": 0.43}, {"member": "a group of the surface", "note": "Its own record lists a doubt.", "r²SCAN+rVV10": 0.93, "CCSD(T) on a cluster": 1.22, "HSE06-D3(BJ)": 1.05, "rev-vdW-DF2": 0.86, "RPBE": 1.43, "ωB97M-V on a cluster": 1.15}, {"member": "none", "note": "Its own record lists a doubt.", "r²SCAN+rVV10": 0.9, "CCSD(T) on a cluster": 1.17, "HSE06-D3(BJ)": 1.02, "rev-vdW-DF2": 0.94, "RPBE": 1.57, "ωB97M-V on a cluster": 1.07}], "agreement": {"margin": 0.03, "all methods but CCSD(T) on a cluster and RPBE and ωB97M-V on a cluster": {"on_each_member's_sign": {"agree": 3, "disagree": 0}, "on_each_pair's_order": {"agree": 2, "disagree": 0, "too_close_to_tell": 1}}, "all methods": {"on_each_member's_sign": {"agree": 3, "disagree": 0}, "on_each_pair's_order": {"agree": 1, "disagree": 1, "too_close_to_tell": 1}}, "HSE06-D3(BJ) against r²SCAN+rVV10": {"on_each_member's_sign": {"agree": 3, "disagree": 0}, "on_each_pair's_order": {"agree": 2, "disagree": 0, "too_close_to_tell": 1}, "mean_difference": 0.163, "mean_absolute_difference_as_percent_of_the_mean_size": 24.5, "mean_absolute_difference_in_changes_between_members_as_percent_of_their_mean_size": 17.1}, "rev-vdW-DF2 against r²SCAN+rVV10": {"on_each_member's_sign": {"agree": 3, "disagree": 0}, "on_each_pair's_order": {"agree": 2, "disagree": 0, "too_close_to_tell": 1}, "mean_difference": 0.0333, "mean_absolute_difference_as_percent_of_the_mean_size": 12.0, "mean_absolute_difference_in_changes_between_members_as_percent_of_their_mean_size": 26.3}, "CCSD(T) on a cluster against r²SCAN+rVV10": {"on_each_member's_sign": {"agree": 3, "disagree": 0}, "on_each_pair's_order": {"agree": 2, "disagree": 0, "too_close_to_tell": 1}, "mean_difference": 0.313, "mean_absolute_difference_as_percent_of_the_mean_size": 47.0, "mean_absolute_difference_in_changes_between_members_as_percent_of_their_mean_size": 14.5}, "RPBE against r²SCAN+rVV10": {"on_each_member's_sign": {"agree": 3, "disagree": 0}, "on_each_pair's_order": {"agree": 1, "disagree": 0, "too_close_to_tell": 2}, "mean_difference": 0.817, "mean_absolute_difference_as_percent_of_the_mean_size": 122.5, "mean_absolute_difference_in_changes_between_members_as_percent_of_their_mean_size": 102.6}, "ωB97M-V on a cluster against r²SCAN+rVV10": {"on_each_member's_sign": {"agree": 3, "disagree": 0}, "on_each_pair's_order": {"agree": 2, "disagree": 0, "too_close_to_tell": 1}, "mean_difference": 0.217, "mean_absolute_difference_as_percent_of_the_mean_size": 32.5, "mean_absolute_difference_in_changes_between_members_as_percent_of_their_mean_size": 11.8}}}, {"quantity": "the adsorption energy, in eV", "methods_and_checks": ["Plane-wave PAW DFT on slabs in VASP 6.6.1, with no zero-point terms. A learned potential proposed the structures, r²SCAN+rVV10 converged them, and any other method is a single point on those. Where 17 saddles from the same search were set against experiments, mostly for small molecules on silicon and metals, r²SCAN+rVV10's energy from the gas was off by 0.38 eV on average (70% of their mean size), and too low in 16. Against seven measured activation energies of eliminations from silanes, halodisilanes and germanes in the gas, r²SCAN+rVV10 with zero-point terms was off by 0.18 eV on average (8%), and missed our mark on the changes between like reactions (0.28 eV off, or about 100% of their mean size). On those molecules ωB97M-V (7%) and CCSD(T) (5%) met our marks. The highest step of one atom's removal didn't predict the measured activation energies of eight whole etches of Si and SiO₂, and missed our mark. Three of those, all by halogens or their atoms, had a stage for which no path to a stable product was found, and the other five were off by 0.8 eV on average (about 80%). These checks, and any counts of repeated searches, are from calculations in our DFT code, another code. The quickest 26 of 28 steps that were searched afresh in both codes had the same sort of outcome, though in one a search found only a part of the path. Their r²SCAN+rVV10 barriers and other energies differed by a mean 0.018 eV (under 2%), and by at most 0.05 eV but for two reaction energies (0.13 and 0.28 eV), whose searches probably found different products. The other 2 weren't compared. RPBE has no dispersion term, so can put a state that dispersion binds, as it does a large adsorbed molecule, far too high. The methods' agreement is therefore also counted without it. A value “on a cluster” is a hybrid's on the slab, corrected to the named method on a cluster that is cut from it, and so isn't independent of that hybrid's."], "members": [{"member": "H₂O", "note": "Its own record lists a doubt.", "r²SCAN+rVV10": -1.48, "CCSD(T) on a cluster": -1.28, "HSE06-D3(BJ)": -1.39, "rev-vdW-DF2": -1.4, "RPBE": -0.73, "ωB97M-V on a cluster": -1.32}, {"member": "a group of the surface", "note": "Its own record lists a doubt.", "r²SCAN+rVV10": -0.75, "CCSD(T) on a cluster": -0.68, "HSE06-D3(BJ)": -0.71, "rev-vdW-DF2": -0.7, "RPBE": -0.36, "ωB97M-V on a cluster": -0.69}, {"member": "none", "note": "Its own record lists a doubt.", "r²SCAN+rVV10": -0.71, "CCSD(T) on a cluster": -0.62, "HSE06-D3(BJ)": -0.65, "rev-vdW-DF2": -0.65, "RPBE": -0.29, "ωB97M-V on a cluster": -0.64}], "agreement": {"margin": 0.03, "all methods but CCSD(T) on a cluster and RPBE and ωB97M-V on a cluster": {"on_each_member's_sign": {"agree": 3, "disagree": 0}, "on_each_pair's_order": {"agree": 3, "disagree": 0}}, "all methods": {"on_each_member's_sign": {"agree": 3, "disagree": 0}, "on_each_pair's_order": {"agree": 3, "disagree": 0}}, "HSE06-D3(BJ) against r²SCAN+rVV10": {"on_each_member's_sign": {"agree": 3, "disagree": 0}, "on_each_pair's_order": {"agree": 3, "disagree": 0}, "mean_difference": 0.0633, "mean_absolute_difference_as_percent_of_the_mean_size": 6.5, "mean_absolute_difference_in_changes_between_members_as_percent_of_their_mean_size": 6.5}, "rev-vdW-DF2 against r²SCAN+rVV10": {"on_each_member's_sign": {"agree": 3, "disagree": 0}, "on_each_pair's_order": {"agree": 3, "disagree": 0}, "mean_difference": 0.0633, "mean_absolute_difference_as_percent_of_the_mean_size": 6.5, "mean_absolute_difference_in_changes_between_members_as_percent_of_their_mean_size": 3.9}, "CCSD(T) on a cluster against r²SCAN+rVV10": {"on_each_member's_sign": {"agree": 3, "disagree": 0}, "on_each_pair's_order": {"agree": 3, "disagree": 0}, "mean_difference": 0.12, "mean_absolute_difference_as_percent_of_the_mean_size": 12.2, "mean_absolute_difference_in_changes_between_members_as_percent_of_their_mean_size": 16.9}, "RPBE against r²SCAN+rVV10": {"on_each_member's_sign": {"agree": 3, "disagree": 0}, "on_each_pair's_order": {"agree": 3, "disagree": 0}, "mean_difference": 0.52, "mean_absolute_difference_as_percent_of_the_mean_size": 53.1, "mean_absolute_difference_in_changes_between_members_as_percent_of_their_mean_size": 46.8}, "ωB97M-V on a cluster against r²SCAN+rVV10": {"on_each_member's_sign": {"agree": 3, "disagree": 0}, "on_each_pair's_order": {"agree": 3, "disagree": 0}, "mean_difference": 0.0967, "mean_absolute_difference_as_percent_of_the_mean_size": 9.9, "mean_absolute_difference_in_changes_between_members_as_percent_of_their_mean_size": 13.0}}}, {"quantity": "the reaction energy, in eV", "methods_and_checks": ["Plane-wave PAW DFT on slabs in VASP 6.6.1, with no zero-point terms. A learned potential proposed the structures, r²SCAN+rVV10 converged them, and any other method is a single point on those. Where 17 saddles from the same search were set against experiments, mostly for small molecules on silicon and metals, r²SCAN+rVV10's energy from the gas was off by 0.38 eV on average (70% of their mean size), and too low in 16. Against seven measured activation energies of eliminations from silanes, halodisilanes and germanes in the gas, r²SCAN+rVV10 with zero-point terms was off by 0.18 eV on average (8%), and missed our mark on the changes between like reactions (0.28 eV off, or about 100% of their mean size). On those molecules ωB97M-V (7%) and CCSD(T) (5%) met our marks. The highest step of one atom's removal didn't predict the measured activation energies of eight whole etches of Si and SiO₂, and missed our mark. Three of those, all by halogens or their atoms, had a stage for which no path to a stable product was found, and the other five were off by 0.8 eV on average (about 80%). These checks, and any counts of repeated searches, are from calculations in our DFT code, another code. The quickest 26 of 28 steps that were searched afresh in both codes had the same sort of outcome, though in one a search found only a part of the path. Their r²SCAN+rVV10 barriers and other energies differed by a mean 0.018 eV (under 2%), and by at most 0.05 eV but for two reaction energies (0.13 and 0.28 eV), whose searches probably found different products. The other 2 weren't compared. RPBE has no dispersion term, so can put a state that dispersion binds, as it does a large adsorbed molecule, far too high. The methods' agreement is therefore also counted without it. A value “on a cluster” is a hybrid's on the slab, corrected to the named method on a cluster that is cut from it, and so isn't independent of that hybrid's. A relay comes back unchanged, so it can't change this energy. Any differences here only show which forms of the surface and the product each case's search found."], "members": [{"member": "H₂O", "note": "Its own record lists a doubt.", "r²SCAN+rVV10": 0.79, "CCSD(T) on a cluster": 0.83, "HSE06-D3(BJ)": 0.8, "rev-vdW-DF2": 0.7, "RPBE": 0.09, "ωB97M-V on a cluster": 0.8}, {"member": "a group of the surface", "note": "Its own record lists a doubt.", "r²SCAN+rVV10": 0.8, "CCSD(T) on a cluster": 0.81, "HSE06-D3(BJ)": 0.8, "rev-vdW-DF2": 0.71, "RPBE": 0.09, "ωB97M-V on a cluster": 0.81}, {"member": "none", "note": "Its own record lists a doubt.", "r²SCAN+rVV10": 0.79, "CCSD(T) on a cluster": 0.82, "HSE06-D3(BJ)": 0.8, "rev-vdW-DF2": 0.7, "RPBE": 0.09, "ωB97M-V on a cluster": 0.8}], "agreement": {"margin": 0.03, "all methods but CCSD(T) on a cluster and RPBE and ωB97M-V on a cluster": {"on_each_member's_sign": {"agree": 3, "disagree": 0}, "on_each_pair's_order": {"agree": 0, "disagree": 0, "too_close_to_tell": 3}}, "all methods": {"on_each_member's_sign": {"agree": 3, "disagree": 0}, "on_each_pair's_order": {"agree": 0, "disagree": 0, "too_close_to_tell": 3}}, "HSE06-D3(BJ) against r²SCAN+rVV10": {"on_each_member's_sign": {"agree": 3, "disagree": 0}, "on_each_pair's_order": {"agree": 0, "disagree": 0, "too_close_to_tell": 3}, "mean_difference": 0.00667, "mean_absolute_difference_as_percent_of_the_mean_size": 0.8, "mean_absolute_difference_in_changes_between_members_as_percent_of_their_mean_size": null}, "rev-vdW-DF2 against r²SCAN+rVV10": {"on_each_member's_sign": {"agree": 3, "disagree": 0}, "on_each_pair's_order": {"agree": 0, "disagree": 0, "too_close_to_tell": 3}, "mean_difference": -0.09, "mean_absolute_difference_as_percent_of_the_mean_size": 11.3, "mean_absolute_difference_in_changes_between_members_as_percent_of_their_mean_size": null}, "CCSD(T) on a cluster against r²SCAN+rVV10": {"on_each_member's_sign": {"agree": 3, "disagree": 0}, "on_each_pair's_order": {"agree": 0, "disagree": 0, "too_close_to_tell": 3}, "mean_difference": 0.0267, "mean_absolute_difference_as_percent_of_the_mean_size": 3.4, "mean_absolute_difference_in_changes_between_members_as_percent_of_their_mean_size": null}, "RPBE against r²SCAN+rVV10": {"on_each_member's_sign": {"agree": 3, "disagree": 0}, "on_each_pair's_order": {"agree": 0, "disagree": 0, "too_close_to_tell": 3}, "mean_difference": -0.703, "mean_absolute_difference_as_percent_of_the_mean_size": 88.7, "mean_absolute_difference_in_changes_between_members_as_percent_of_their_mean_size": null}, "ωB97M-V on a cluster against r²SCAN+rVV10": {"on_each_member's_sign": {"agree": 3, "disagree": 0}, "on_each_pair's_order": {"agree": 0, "disagree": 0, "too_close_to_tell": 3}, "mean_difference": 0.01, "mean_absolute_difference_as_percent_of_the_mean_size": 1.3, "mean_absolute_difference_in_changes_between_members_as_percent_of_their_mean_size": null}}}]}